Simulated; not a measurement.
{"formula": "Ca2Ag4Al3", "space_group": "Cmce", "property": "optical response and colour of a metal", "method": {"name": "r²SCAN", "program": "dft", "known_error": "In our tests on 21 metals, its reflectance near 633 nm missed the measured one by 4 percentage points in the median, but by 19 to 28 in copper, TiN and AuAl₂, and in an earlier test by 38 in VN."}, "notes": ["The spectrum is that of independent particles, without local fields or spin–orbit coupling. The free electrons' damping isn't calculated, but taken as 0.1 eV. The transitions between bands are smeared by 0.1 eV, and their lifetimes, which would smooth peaks and dips, are left out.", "A reflectance is a flat surface's at normal incidence, and the colour is that of its mirror reflection in daylight. They and ε are means over polarisations. The film is free-standing and has that mean ε, and the sunlight is AM1.5G. The sphere is far smaller than the wavelength, and a value for a range is a mean over photon energy.", "r²SCAN puts the filled d bands of Ag too high, so any transitions from them begin too low, in a true metal by some tenths of an eV.", "The lowest plasmon is taken as the first energy at which ε₁ rises through zero with an ε₂ under 2, or under 5 if that zero is sharp. The strongest peak of energy loss can lie far higher. Over 8 eV ε₁ often grazes zero, so the plasmon can be many eV wide, and another zero could have counted. Its energy hasn't been tested against measurement."], "structure": {"cell": {"a": 5.726, "b": 16.103, "c": 7.859}, "sites": [["Ca", "8f", 0, 0.1021, 0.4], ["Ag", "8e", 0.25, 0.4315, 0.25], ["Ag", "8f", 0, 0.1779, 0.0151], ["Al", "4a", 0, 0, 0], ["Al", "8e", 0.25, 0.2643, 0.25]], "relaxed_in": "r²SCAN", "starting_structure": "a calculated one from the Alexandria database"}, "values": {"unscreened_plasma_energy_of_free_electrons_eV": 4.21, "least_unscreened_plasma_energy_over_polarisations_eV": 3.72, "polarisation_of_plasmon_and_onset": "along b", "lowest_plasmon_eV": 11.28, "interband_onset_eV": null, "reflectance_percent": {"450 nm": 67, "550 nm": 73, "633 nm": 74, "650 nm": 74}, "permittivity_at_633_nm": {"ε1": -16, "ε2": 14}, "interband_ε2": {"0.5 eV": 113, "0.75 eV": 70, "1 eV": 48, "1.25 eV": 33, "1.5 eV": 24, "2 eV": 13, "3 eV": 5.1, "5 eV": 4.5}, "plasmonic_quality_−ε1/ε2_at_633_nm": 1.1, "colour_CIELAB": {"L*": 88, "a*": -2, "b*": 4, "C*": 4}, "sunlight_absorbed_by_an_opaque_piece_percent": 25, "daylight_through_a_10_nm_film_percent": 31, "width_of_hyperbolic_range_eV": 0.0, "absorption_of_a_small_sphere_in_water_um2_per_um3": {"400 to 700 nm": 23, "700 to 1350 nm": 3.3}, "mean_interband_ε2_from_800_to_2500_nm": 53}, "ground_state": {"method": "r²SCAN", "program": "dft", "energy_above_hull_meV_per_atom": 38, "magnetic_order": "none"}, "notes_on_the_results": {"notes": ["The free electrons' plasma energy is 4.21 eV (3.7 along a, 4.5 along b and 4.3 along c). The plasmon is given for light polarised along b, where the crystal conducts best. With the transitions between bands, the lowest plasmon lies at 11.28 eV, where that polarisation's ε₁ rises through zero and ε₂, with the free electrons' part, is 0.98.", "For light polarised along b, the ε₂ of the transitions between bands is already over 1 at 0.3 eV, the lowest energy that is looked at, so no onset is given. A clear window, in which it stays under 1 just above the plasmon, is looked for only where the plasmon lies under 5 eV.", "At 633 nm, by axis, ε is −19 + 15i along a, −9.6 + 13i along b and −18 + 13i along c. Depending on the polarisation, it reflects 77% along a, 65% along b and 78% along c, a contrast of 13 points.", "The absorption of a small sphere of it in water has no strong, clear peak between 0.5 and 5 eV, but rises to 84 μm² per μm³ by 5 eV. The sphere's plasmon needs ε₁ near −3.5 and a small ε₂."]}, "run_times": {"this_property": ["r²SCAN single point with independent-particle optics (18 atoms, 160 k-points, 80-point k-mesh for the optics, 230 bands, k·p interpolation between the k-points): 63 s on 16 vCPUs (AMD EPYC)."]}}